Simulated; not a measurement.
{"material": "amorphous SiO₂/largely crystalline HfO₂ with an oxide layer of 75% Mo and 25% Ge", "family": "dipole layers between amorphous silica and largely crystalline hafnia", "design": {"dopant": "Ge", "codopant": "Mo", "share": 75}, "added_cations_1e14_per_cm2": {"Ge": 1.81, "Mo": 5.44}, "method": "Learned potentials made this structure. NEP89 quenched the two films, and PET-MAD relaxed them, and then, with every mass set to 25 u, melted the middle of the stack at 5000 K, held it at 3200 K for 4.5 ps, cooled it to 1400 K in 9 ps and then to 100 K, and relaxed it. r²SCAN at 500 eV (PAW, Γ point, dipole correction) then relaxed it for up to 12 steps, towards 0.12 eV/Å. Atoms tagged 0 stayed where the potentials put them, and those tagged 2 moved as one body. The undoped stacks' and crystalline oxides' values were calculated beforehand in the DFT code, with the same PAW files. A threshold shift is the vacuum step of a blank, which is the same stack with a layer of HfO₂, less this stack's.", "check_against_measurements": "This method missed its check: for six elements, differences between mean shifts were 0.32 V off, where 0.25 was allowed and predicting no change gives 0.44. That supports a large change's direction, and not its size. The other quantities are unchecked. No measured shift was compared for Ge. No measured shift was compared for Mo.", "limits": "There is no silicon channel, gate metal or fixed charge, and the layer was put at the interface by hand. The potentials have no explicit long-range electrostatics. PET-MAD's energies favour large dipoles more than r²SCAN's do, so it probably exaggerates differences between layers. The slab's free faces can set its gap. The melt's height is fixed by an assumed volume for each oxide, which the added thickness mostly repeats.", "note": "This is one small glass. Its step scatters from glass to glass by 0.6 to 1.2 V, depending on the layer, so only the mean of many is a prediction. A state's shares are as the DFT code divides it among the atoms, and another division would give other shares.", "zero_of_the_shifts": "The blank only adds HfO₂ to HfO₂, which should shift nothing, yet its vacuum step lies 0.26 ± 0.05 V from that of the stack with no layer, for an unknown cause. So the zero of these shifts is unsure by about that much, and those from the blank were mostly more negative than the measured ones. This layer's mean shift is negative from the blank and positive from the stack with no layer, so the calculation doesn't show which way it moves a threshold.", "threshold_shift_of_all_cells_V": {"mean": -0.179, "standard_error": 0.084, "cells": 123, "mean_from_the_stack_with_no_layer": 0.086}, "r2SCAN": {"vacuum_step_hafnia_less_silica_eV": -1.665, "slab_gap_eV": 2.215, "highest_filled_state_shares": {"Si": 0.0, "O": 0.94, "Hf": 0.06, "Mo": 0.0, "Ge": 0.0}, "lowest_empty_state_shares": {"Si": 0.0, "O": 0.35, "Hf": 0.05, "Mo": 0.61, "Ge": 0.0}, "threshold_shift_V": 0.261, "largest_force_left_eV_per_angstrom": 0.104, "dopants": {"Ge": {"effective_coordination_number": 4.3, "oxygen_bond_angstrom": 1.777, "share_of_its_oxygens_on_Si": 0.22, "share_of_its_oxygens_on_Hf": 0.78}, "Mo": {"effective_coordination_number": 3.9, "oxygen_bond_angstrom": 1.779, "share_of_its_oxygens_on_Si": 0.08, "share_of_its_oxygens_on_Hf": 0.54}}, "Si_O_Si_bridges": 46, "oxygens_on_one_Si": 4, "O_O_bonds": 0}, "structure_from_the_learned_potentials": {"cell_angstrom": [10.5, 10.5, 30.0], "elements": "Si O Si O O Si Si O Si O O O O Si O Si O O O O Si O Si O O Si Si Si O O O O Si O O Si O O O Si O O O Si O Si O O O O O O O Si Si O O O O O O O Si Si Si O Si O O Si O O O Hf O O O Hf Hf O Hf O O O O O O O O O O Hf O O O Hf O O O Hf O O O O O Hf O O O Hf O Hf O Hf Hf O Hf O O O O O Hf Hf O Hf Hf O O O Hf O Hf Hf O O Hf O O O Hf O Hf Hf Mo O O O O O O Mo O Ge O O O O Mo O O O O O Mo O O Mo O Ge O O Mo O", "tags": "000011000110111111111010000111101010110101001101010011001110000000001100122111212212122122211111112122112221221221221211122211112212211221222111111111111111111111111111111111", "positions_angstrom": [[4.75, 7.036, 8.395], [2.42, 5.132, 5.649], [0.911, 1.338, 5.914], [9.968, 1.146, 5.145], [9.144, 2.116, 13.451], [7.302, 5.603, 9.092], [4.015, 5.354, 6.026], [6.361, 6.863, 8.605], [9.177, 10.267, 5.578], [9.999, 7.949, 9.195], [6.559, 1.773, 13.978], [8.077, 5.046, 7.747], [1.648, 6.032, 13.205], [3.799, 1.087, 10.327], [6.428, 4.356, 9.747], [9.012, 10.464, 11.034], [2.558, 4.275, 10.424], [7.759, 0.605, 11.849], [4.391, 0.784, 8.856], [2.026, 8.836, 9.237], [1.538, 4.647, 9.163], [4.184, 5.686, 7.635], [3.141, 8.624, 10.416], [8.884, 2.545, 7.859], [4.571, 6.675, 5.238], [6.017, 2.934, 6.001], [1.333, 4.062, 6.242], [7.681, 1.911, 12.788], [4.295, 6.191, 14.53], [2.447, 7.803, 11.586], [3.718, 10.061, 10.945], [9.097, 10.41, 7.218], [1.226, 7.504, 12.594], [2.568, 8.235, 5.258], [2.287, 1.657, 10.362], [8.727, 3.839, 6.886], [10.307, 0.239, 11.994], [6.822, 1.62, 9.594], [7.56, 3.459, 5.797], [9.268, 7.537, 10.556], [10.188, 4.301, 6.249], [4.781, 2.286, 10.927], [1.618, 2.688, 5.408], [0.97, 7.788, 8.61], [1.393, 6.227, 8.89], [0.092, 1.49, 13.007], [4.386, 8.223, 7.334], [0.93, 2.694, 12.3], [6.209, 0.022, 7.253], [9.486, 0.66, 9.633], [0.701, 8.116, 7.076], [10.209, 9.089, 5.057], [0.37, 3.666, 9.855], [1.537, 3.014, 10.848], [6.171, 10.5, 5.623], [0.667, 1.459, 7.513], [8.3, 6.269, 10.222], [3.196, 3.72, 14.081], [4.22, 7.561, 9.818], [5.818, 1.536, 5.162], [7.659, 10.104, 5.048], [1.819, 3.884, 7.764], [4.148, 8.184, 5.712], [5.887, 1.155, 8.363], [1.2, 8.951, 5.772], [4.926, 4.071, 5.609], [9.696, 1.158, 8.104], [5.078, 9.391, 5.122], [10.39, 7.26, 11.692], [6.264, 2.901, 10.494], [1.77, 10.483, 5.783], [5.759, 2.565, 7.572], [4.135, 7.778, 21.394], [4.314, 2.432, 24.528], [0.314, 9.436, 22.94], [10.458, 2.121, 20.067], [2.645, 5.894, 19.799], [9.066, 10.029, 17.285], [6.98, 7.682, 23.425], [9.62, 7.289, 20.601], [4.317, 5.931, 24.527], [3.171, 0.683, 24.95], [4.06, 1.25, 20.767], [5.613, 7.68, 24.898], [8.128, 0.772, 18.886], [0.316, 5.934, 22.939], [5.564, 9.434, 22.941], [7.618, 8.793, 16.176], [0.361, 4.182, 24.894], [8.09, 2.432, 23.136], [8.092, 5.932, 23.134], [9.661, 5.049, 17.863], [1.509, 7.7, 21.349], [7.974, 8.796, 18.695], [1.47, 4.127, 21.35], [4.267, 5.903, 21.083], [9.078, 3.108, 18.126], [7.111, 1.255, 21.103], [8.42, 4.182, 24.947], [0.677, 5.893, 20.658], [5.562, 2.433, 22.941], [3.172, 7.683, 24.949], [2.126, 1.705, 18.757], [5.676, 9.78, 20.055], [0.311, 2.431, 22.937], [9.566, 2.431, 24.524], [3.17, 4.183, 24.952], [0.902, 0.93, 14.271], [5.612, 4.181, 24.897], [9.569, 9.431, 24.528], [1.744, 0.37, 21.317], [9.565, 5.931, 24.525], [0.364, 0.683, 24.897], [6.006, 4.887, 17.973], [1.729, 4.182, 23.424], [2.842, 9.433, 23.137], [0.182, 9.084, 20.754], [5.565, 5.932, 22.94], [9.477, 4.722, 20.173], [7.121, 7.778, 21.305], [9.981, 7.176, 14.251], [8.423, 0.684, 24.952], [4.316, 9.432, 24.526], [6.979, 0.682, 23.426], [5.128, 8.816, 14.999], [3.808, 9.652, 20.992], [7.812, 6.118, 20.525], [7.189, 4.116, 21.306], [2.84, 2.433, 23.139], [2.843, 5.931, 23.138], [2.208, 2.3, 20.715], [5.612, 0.684, 24.899], [1.729, 0.682, 23.422], [1.86, 10.31, 17.941], [5.746, 5.836, 19.808], [8.091, 9.433, 23.144], [1.731, 7.682, 23.423], [8.923, 9.943, 21.029], [8.422, 7.679, 24.951], [0.363, 7.684, 24.896], [6.978, 4.182, 23.423], [3.953, 3.819, 20.952], [5.511, 2.6, 20.804], [8.458, 2.727, 20.049], [2.464, 5.856, 17.857], [8.006, 1.041, 16.277], [9.156, 5.106, 15.941], [7.15, 3.095, 11.832], [2.394, 9.939, 16.1], [7.848, 5.755, 18.465], [1.9, 5.43, 16.051], [2.826, 5.328, 14.442], [3.04, 7.373, 17.469], [1.109, 9.817, 14.932], [8.524, 8.924, 10.953], [5.217, 1.144, 16.483], [7.137, 6.743, 14.189], [2.944, 9.417, 19.288], [6.326, 7.769, 15.537], [0.966, 3.971, 17.993], [10.234, 9.328, 15.888], [3.954, 4.798, 17.813], [0.6, 6.352, 18.503], [9.102, 4.888, 13.029], [7.454, 9.899, 19.985], [1.413, 8.731, 13.626], [0.142, 1.018, 17.245], [8.842, 5.924, 14.327], [0.174, 9.483, 18.756], [0.348, 2.372, 18.316], [6.507, 3.649, 16.348], [5.831, 6.62, 16.824], [6.55, 1.923, 15.824], [6.454, 3.142, 19.085]]}, "structure_after_r2SCAN": {"cell_angstrom": [10.5, 10.5, 30.0], "elements": "Si O Si O O Si Si O Si O O O O Si O Si O O O O Si O Si O O Si Si Si O O O O Si O O Si O O O Si O O O Si O Si O O O O O O O Si Si O O O O O O O Si Si Si O Si O O Si O O O Hf O O O Hf Hf O Hf O O O O O O O O O O Hf O O O Hf O O O Hf O O O O O Hf O O O Hf O Hf O Hf Hf O Hf O O O O O Hf Hf O Hf Hf O O O Hf O Hf Hf O O Hf O O O Hf O Hf Hf Mo O O O O O O Mo O Ge O O O O Mo O O O O O Mo O O Mo O Ge O O Mo O", "tags": "000011000110111111111010000111101010110101001101010011001110000000001100122111212212122122211111112122112221221221221211122211112212211221222111111111111111111111111111111111", "positions_angstrom": [[4.75, 7.036, 8.395], [2.42, 5.132, 5.649], [0.911, 1.338, 5.914], [9.968, 1.146, 5.145], [9.173, 2.121, 13.451], [7.302, 5.599, 9.091], [4.015, 5.354, 6.026], [6.361, 6.863, 8.605], [9.177, 10.267, 5.578], [10.001, 7.931, 9.204], [6.615, 1.819, 14.03], [8.077, 5.046, 7.747], [1.581, 6.057, 13.326], [3.804, 1.073, 10.329], [6.433, 4.352, 9.751], [9.032, 10.467, 11.047], [2.561, 4.265, 10.433], [7.782, 0.601, 11.881], [4.397, 0.776, 8.86], [2.009, 8.824, 9.282], [1.543, 4.638, 9.171], [4.184, 5.686, 7.635], [3.13, 8.61, 10.454], [8.884, 2.545, 7.859], [4.571, 6.675, 5.238], [6.017, 2.934, 6.001], [1.333, 4.062, 6.242], [7.706, 1.922, 12.805], [4.11, 6.083, 14.855], [2.443, 7.854, 11.684], [3.731, 10.048, 10.953], [9.097, 10.41, 7.218], [1.189, 7.503, 12.638], [2.568, 8.235, 5.258], [2.295, 1.647, 10.359], [8.727, 3.839, 6.886], [10.333, 0.238, 11.998], [6.826, 1.614, 9.595], [7.56, 3.459, 5.797], [9.271, 7.524, 10.568], [10.188, 4.301, 6.249], [4.786, 2.274, 10.93], [1.618, 2.688, 5.408], [0.97, 7.788, 8.61], [1.394, 6.221, 8.896], [0.114, 1.465, 13.038], [4.386, 8.223, 7.334], [0.982, 2.656, 12.334], [6.209, 0.022, 7.253], [9.489, 0.658, 9.638], [0.701, 8.116, 7.076], [10.209, 9.089, 5.057], [0.376, 3.652, 9.875], [1.548, 2.999, 10.863], [6.171, 10.5, 5.623], [0.667, 1.459, 7.513], [8.291, 6.267, 10.228], [2.97, 3.676, 14.281], [4.186, 7.537, 9.824], [5.818, 1.536, 5.162], [7.659, 10.104, 5.048], [1.819, 3.884, 7.764], [4.148, 8.184, 5.712], [5.887, 1.155, 8.363], [1.2, 8.951, 5.772], [4.926, 4.071, 5.609], [9.696, 1.158, 8.104], [5.078, 9.391, 5.122], [10.388, 7.208, 11.705], [6.268, 2.894, 10.494], [1.77, 10.483, 5.783], [5.759, 2.565, 7.572], [3.924, 7.557, 21.651], [4.08, 2.198, 24.768], [0.079, 9.202, 23.179], [10.228, 1.935, 20.276], [2.412, 5.655, 20.041], [8.803, 9.903, 17.468], [6.745, 7.448, 23.665], [9.398, 7.08, 20.824], [4.082, 5.696, 24.766], [2.936, 0.448, 25.189], [3.835, 1.014, 21.001], [5.378, 7.446, 25.137], [7.892, 0.596, 19.094], [0.081, 5.7, 23.179], [5.33, 9.2, 23.181], [7.278, 8.714, 16.434], [0.126, 3.948, 25.134], [7.855, 2.198, 23.376], [7.858, 5.698, 23.374], [9.429, 4.891, 18.088], [1.286, 7.486, 21.58], [7.75, 8.639, 18.902], [1.24, 3.901, 21.586], [4.01, 5.682, 21.328], [8.87, 2.948, 18.327], [6.881, 1.03, 21.32], [8.186, 3.948, 25.187], [0.456, 5.672, 20.895], [5.327, 2.199, 23.18], [2.938, 7.449, 25.188], [1.904, 1.519, 18.993], [5.45, 9.548, 20.288], [0.076, 2.197, 23.176], [9.331, 2.197, 24.764], [2.935, 3.949, 25.192], [0.829, 0.866, 14.347], [5.377, 3.947, 25.136], [9.334, 9.197, 24.767], [1.501, 0.147, 21.553], [9.33, 5.697, 24.764], [0.129, 0.449, 25.136], [5.778, 4.706, 18.221], [1.494, 3.948, 23.663], [2.608, 9.199, 23.377], [-0.057, 8.865, 20.962], [5.33, 5.698, 23.18], [9.25, 4.523, 20.402], [6.898, 7.544, 21.555], [9.667, 7.164, 14.272], [8.188, 0.45, 25.191], [4.082, 9.198, 24.766], [6.744, 0.448, 23.666], [4.735, 8.68, 15.416], [3.56, 9.414, 21.21], [7.577, 5.895, 20.78], [6.978, 3.864, 21.544], [2.605, 2.199, 23.378], [2.608, 5.697, 23.377], [1.979, 2.072, 20.958], [5.378, 0.45, 25.138], [1.494, 0.447, 23.662], [1.607, 10.121, 18.156], [5.513, 5.597, 20.078], [7.856, 9.198, 23.383], [1.496, 7.448, 23.663], [8.706, 9.753, 21.251], [8.187, 7.445, 25.191], [0.128, 7.449, 25.135], [6.744, 3.948, 23.663], [3.736, 3.589, 21.234], [5.277, 2.37, 21.035], [8.224, 2.526, 20.246], [2.241, 5.647, 18.081], [7.792, 0.966, 16.475], [8.972, 5.182, 16.177], [7.153, 3.078, 11.832], [2.051, 9.721, 16.298], [7.618, 5.554, 18.719], [1.665, 5.348, 16.25], [2.618, 5.283, 14.652], [2.872, 7.159, 17.765], [0.836, 9.75, 15.05], [8.556, 8.92, 10.98], [5.019, 1.102, 16.334], [6.825, 6.704, 14.469], [2.67, 9.211, 19.518], [5.985, 7.652, 15.854], [0.755, 3.803, 18.183], [9.874, 9.336, 15.921], [3.717, 4.571, 18.054], [0.393, 6.161, 18.732], [8.732, 4.822, 13.289], [7.228, 9.709, 20.209], [1.195, 8.678, 13.735], [-0.079, 0.85, 17.469], [8.553, 5.93, 14.545], [-0.071, 9.288, 18.943], [0.138, 2.21, 18.533], [6.346, 3.576, 16.533], [5.589, 6.497, 17.169], [6.424, 1.892, 15.872], [6.22, 2.942, 19.306]]}, "run_times": ["melt and quench of 2 cells with the learned potential PET-MAD, 64 runs (174 atoms): 3,781 to 7,024 s each on 4 vCPUs (AMD EPYC, Intel Xeon).", "r²SCAN relaxation, 128 runs (174 atoms): 132 to 1,080 s each on 16 vCPUs (AMD EPYC, Intel Xeon).", "HSE06 single point, 3 runs (174 atoms): 662 to 1,084 s each on 16 vCPUs (AMD EPYC, Intel Xeon)."]}